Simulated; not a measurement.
{"formula": "Li2BaSi", "space_group": "Pmmn", "property": "orbital make-up of the electronic states", "method": {"name": "r²SCAN, with Löwdin's projections of the states", "program": "our DFT code", "known_error": "In our tests on 61 crystals, our DFT code and VASP agreed within 0.05 eV on a centre and 1 point on a share nine times in ten, but another choice of orbitals often changes a share by 10 to 60% of itself, and typically moves a centre by 0.1 eV, or by 0.3 for an early metal's d and 0.7 for a metal's p."}, "notes": ["Our DFT code projects the states on free atoms' orbitals, made orthogonal by Löwdin's method, and our own script averages over energy, so counts and shares are approximate.", "A shell's centre is the mean energy of the middle 80% of its filled states, over all its element's atoms, and its marks are the means around their 10% and 90% points. Its count includes its share of the bonds, so a formally empty shell has one too.", "Energies are from the Fermi level, and states are counted down to −17 eV. A shell may have gaps between its marks, so its centre is a mean and needn't be a level. Weight in a distant band can pull a mark far out, and the centre too.", "Densities of states are of both spins, and are converged to about 5%, except beside narrow peaks and in dips. Those at the Fermi level are averaged over about 0.1 eV, so beside a steep edge they take in its tail.", "The rest of the states lies in shells that aren't named, such as most elements' outer s, or in no orbital, as between the atoms. Most metals' empty p shells aren't projected on, so their neighbours' counts and shares take in part of that weight.", "The empty d shell of Ba is projected on for the shares, and not for the counts.", "The d shell of Ba is wide enough to take in part of the neighbours' states, so its weight at the Fermi level can be too high.", "These states are calculated without spin–orbit coupling, which would split Ba 5p."], "caution": "The crystal's structure or ground state is in some doubt; see the notes after the results.", "values": {"filled_shells": {"Ba 5p": {"electrons_per_atom": 6.0, "centre_eV": -14.21, "lower_mark_eV": -14.4, "upper_mark_eV": -14.0}, "Si 3p": {"electrons_per_atom": 4.3, "centre_eV": -1.3, "lower_mark_eV": -2.3, "upper_mark_eV": -0.7}}, "states_at_the_fermi_level_per_eV_per_atom": 0.079, "mean_states_per_eV_per_atom_in_ranges_from_the_fermi_level": {"−1.5 to 0 eV": 0.6, "−0.3 to 0 eV": 0.079, "0 to 0.3 eV": 0.063, "0 to 1.5 eV": 0.49}, "shares_at_the_fermi_level_percent": {"Si 3p": 49, "Ba 5d": 34, "the rest": 16}, "states_at_the_fermi_level_per_eV_per_atom_of_its_element": {"Ba 5d": 0.11, "Si 3p": 0.16}}, "structure": {"origin_choice": 2, "cell": {"a": 4.665, "b": 6.731, "c": 6.305}, "sites": [["Li", "4e", 0.25, 0.0501, 0.0887], ["Ba", "2a", 0.25, 0.25, 0.5956], ["Si", "2b", 0.25, 0.75, 0.8085]], "relaxed_in": "r²SCAN", "starting_structure": "a measured one from the Crystallography Open Database"}, "ground_state": {"method": "r²SCAN", "program": "our DFT code", "energy_above_hull_meV_per_atom": 0, "magnetic_order": "none"}, "notes_on_the_results": {"notes": ["Within 1.5 eV of the Fermi level the density of states, per eV and atom and averaged over about 0.1 eV, is highest (1.19) at −0.90 eV. It stays above half of that from −1.63 to −0.63 eV. Within 1.5 eV of the Fermi level it is lowest (0.058) at +0.10 eV.", "The remaining notes are on the crystal's structure and ground state.", "The ground state's bands, in r²SCAN, touch or overlap only slightly, and that functional can close a real gap."]}, "run_times": {"this_property": ["Our DFT code, r²SCAN single point with density of states, 2 runs (8 atoms, 288 k-points, 1,540-point k-mesh for the density of states): 13 to 14 s each on 16 vCPUs (AMD EPYC).", "Of these, the runs added for the analysis of the shells (methods run: r²SCAN) used 3.5 vCPU-minutes.", "Of these, the runs added for the analysis of the Fermi level (methods run: r²SCAN) used 3.7 vCPU-minutes.", "A calculation may also rest on runs that weren't added for it."]}}